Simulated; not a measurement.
{"formula": "LaTi(PO4)2", "space_group": "C2", "property": "Bader charges", "method": {"name": "r²SCAN+U (U = 1.4 eV on Ti), with Bader's analysis of the density", "program": "our DFT code", "known_error": "In our tests on over 100 crystals, our DFT code's and VASP's mean charges of an element differed by 0.01 e in the median, and by about 0.3 e at most, in perchlorates, where our DFT code's match a calculation with all the electrons."}, "notes": ["A Bader charge is not an oxidation state: in a salt it's usually smaller, and in an alloy it also counts how the atoms share the space.", "Our own script averages the atoms' charges, and gives any maximum of the density on a bond between two like atoms of a non-metal or metalloid to those atoms.", "The remaining notes are on the crystal's structure and ground state.", "r²SCAN+U can choose the wrong magnetic order, or give one to a crystal that really has none.", "A U can give moments to a compound with one d electron that really has none, as it does the metal SrVO₃, and VO₂, whose ions really pair."], "structure": {"cell": {"a": 8.006, "b": 5.265, "c": 7.361, "beta": 93.81}, "sites": [["La", "2a", 0, 0, 0], ["Ti", "2b", 0, 0.9575, 0.5], ["P", "4c", 0.1325, 0.4532, 0.2735], ["O", "4c", 0.0076, 0.2316, 0.2935], ["O", "4c", 0.0427, 0.7129, 0.2741], ["O", "4c", 0.2026, 0.4109, 0.0858], ["O", "4c", 0.2371, 0.9418, 0.5677]], "relaxed_in": "r²SCAN+U (U = 1.4 eV on Ti)", "starting_structure": "a calculated one from the Alexandria database"}, "values": {"mean_charges_e": {"La": 2.33, "Ti": 2.15, "P": 3.89, "O": -1.53}, "mean_basin_volumes_Å3": {"La": 18.9, "Ti": 8.4, "P": 2.8, "O": 15.2}}, "ground_state": {"method": "r²SCAN+U", "program": "our DFT code", "energy_above_hull_meV_per_atom": 25, "magnetic_order": "antiferromagnetic"}, "run_times": {"this_property": ["Our DFT code, r²SCAN+U single point with Bader charges (24 atoms, 128 k-points, spin-polarised): 84 s on 16 vCPUs (AMD EPYC)."]}}